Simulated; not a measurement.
{"formula": "Nb2Rh2InBi", "space_group": "I-42d", "property": "Bader charges", "method": {"name": "r²SCAN, with Bader's analysis of the density", "program": "our DFT code", "known_error": "In our tests on over 100 crystals, our DFT code's and VASP's mean charges of an element differed by 0.01 e in the median, and by about 0.3 e at most, in perchlorates, where our DFT code's match a calculation with all the electrons."}, "notes": ["A Bader charge is not an oxidation state: in a salt it's usually smaller, and in an alloy it also counts how the atoms share the space.", "Our own script averages the atoms' charges, and gives any maximum of the density on a bond between two like atoms of a non-metal or metalloid to those atoms.", "The values leave out spin–orbit coupling.", "The remaining notes are on the crystal's structure and ground state.", "Without spin–orbit coupling, the gap in r²SCAN of a compound of Pb, Bi or Po can be far wider than the real one, as it is in PbTe and Bi₂Te₃."], "values": {"mean_charges_e": {"Nb": 1.25, "Rh": -1.3, "In": 0.17, "Bi": -0.09}, "mean_basin_volumes_Å3": {"Nb": 16.3, "Rh": 21.5, "In": 20.2, "Bi": 24.8}}, "structure": {"cell": {"a": 6.219, "c": 12.471}, "sites": [["Nb", "8c", 0, 0, 0.2448], ["Rh", "8d", 0.2491, 0.25, 0.125], ["In", "4a", 0, 0, 0], ["Bi", "4b", 0, 0, 0.5]], "relaxed_in": "r²SCAN", "starting_structure": "a calculated one from the Open Quantum Materials Database"}, "ground_state": {"method": "r²SCAN", "program": "our DFT code", "energy_above_hull_meV_per_atom": 13, "magnetic_order": "none"}, "run_times": {"this_property": ["Our DFT code, r²SCAN single point with Bader charges (12 atoms, 147 k-points): 42 s on 4 vCPUs (AMD EPYC)."]}}